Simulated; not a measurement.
{"material": "NiGe on diamond(001)", "family": "contacts to diamond", "design": {"semiconductor": "diamond", "face": "(001)", "contact": "NiGe", "termination": null}, "name": "NiGe on diamond(001)", "semiconductor": "diamond", "semiconductor_face": "(001)", "contact": "NiGe", "contact_structure": "MnP type", "contact_space_group": "Pnma", "spin": "none, so any magnetic order is left out", "terminating_element": null, "segregated_element": null, "method": "Periodic cells of alternating semiconductor and contact, each with two interfaces and its own orientation of the contact, which takes the strain. The learned potential PET-MAD chose each cell's endings and arrangement. Our DFT code then relaxed all but the semiconductor's middle in r²SCAN (PAW, 480 eV). A barrier joins r²SCAN's Fermi level to the bulk's HSE06 band edges through the electrostatic potential in that middle, with spin–orbit coupling in the valence edge. It and the interface energy are means of the cell's two interfaces. The interface energy is against the bulk semiconductor and the strained contact, whose strain energy is the learned potential's, at the chemical potentials given, which are in the middle of any range that is left free, and against the pure element for any added atoms. That with no reservoir has each cell at the potentials that favour it least, of those that the two crystals allow. A relaxation has settled once its forces are under 0.12 eV/Å and the next step promises under 0.03 eV, or once they are under 0.35 eV/Å and two steps have gained under 0.03 eV.", "check_against_measurements": {"summary": "This method failed its comparison with measurements on such contacts. Against published hole barriers of 38 contacts on bare or terminated diamond, it was 0.62 eV off (root mean square), and 0.31 eV too high on average. The difference between two contacts or terminations was 0.66 eV off, which ties with the 0.67 eV of predicting none. Compounds and interface energies are unchecked. That comparison came before terminated faces were made to keep their order, and a rerun of most of those cases was no better. The calculated gap is 5.30 eV, against a measured 5.47 (as quoted by Baumann and Nemanich, Journal of Applied Physics 83, 2072, 1998). So these values are this method's, and aren't known to be a real contact's.", "properties": {}}, "notes": ["every interface is clean and at 0 K; the search lets the outer 3 to 4 Å of each crystal mix, which for a reactive metal can take up most or all of the contact, as that may be only 11 Å thick", "the search is short and can miss the lowest arrangement, and the barriers have no image lowering or band bending", "the k-mesh is shifted to leave out the zone's centre, so states at a band's very edge aren't sampled; a negative barrier means that the Fermi level lies in the band, and its size is rough", "VASP supplied the band edges' small steps from the k-mesh to the true extrema, and the spin–orbit shift"], "electron_barrier_eV": 4.33, "hole_barrier_eV": 0.97, "hse06_band_gap_eV": 5.3, "interface_energy_J_per_m2": 3.96, "interface_energy_with_no_reservoir_J_per_m2": 4.19, "values_are": "means over the cells", "cells_without_a_result": 0, "barrier_standard_error_eV": 0.27, "barrier_standard_error_is": "from these cells' scatter", "chemical_potentials_against_the_elements_eV": {"C": 0.0, "Ni": -0.26, "Ge": -0.26}, "cells": [{"contact_face": "(001)", "contact_strains_percent": [-2.7, -5.2], "area_angstrom2": 50.7, "formula": "C160Ge30Ni38", "electron_barrier_eV": 4.6, "hole_barrier_eV": 0.69, "interface_energy_J_per_m2": 3.91, "k_mesh": [6, 4, 1], "largest_force_eV_per_angstrom": 0.231, "relaxation_settled": true, "thickest_mixed_layer_angstrom": 0.0, "contact_atoms": 68, "contact_atoms_over_3.6_angstrom_from_the_semiconductors": 43, "structure_from_the_learned_potential": {"lattice_angstrom": [[5.035, 0.0, 0.0], [0.0, 10.071, 0.0], [-1.353, 1.662, 35.646]], "species": ["Ni", "Ni", "Ni", "Ge", "Ge", "Ge", "Ge", "Ge", "Ni", "Ge", "Ni", "Ni", "Ni", "Ni", "Ni", "Ni", "C", "C", "C", "C", "C", "C", "C", "C", "C", "C", "C", "C", "C", "C", "C", "C", "C", "C", "C", "C", "C", "C", "C", "C", "C", "C", "C", "C", "C", "C", "C", "C", "C", "C", "C", "C", "C", "C", "C", "C", "C", "C", "C", "C", "C", "C", "C", "C", "C", "C", "C", "C", "C", "C", "C", "C", "C", "C", "C", "C", "C", "C", "C", "C", "C", "C", "C", "C", "C", "C", "C", "C", "C", "C", "C", "C", "C", "C", "C", "C", "C", "C", "C", "C", "C", "C", "C", "C", "C", "C", "C", "C", "C", "C", "C", "C", "C", "C", "C", "C", "C", "C", "C", "C", "C", "C", "C", "C", "C", "C", "C", "C", "C", "C", "C", "C", "C", "C", "C", "C", "C", "C", "C", "C", "C", "C", "C", "C", "C", "C", "C", "C", "C", "C", "C", "C", "C", "C", "C", "C", "C", "C", "C", "C", "C", "C", "C", "C", "C", "C", "C", "C", "C", "C", "C", "C", "C", "C", "C", "C", "Ni", "Ni", "Ni", "Ni", "Ni", "Ni", "Ge", "Ni", "Ge", "Ge", "Ge", "Ge", "Ge", "Ni", "Ni", "Ni", "Ni", "Ni", "Ni", "Ge", "Ge", "Ge", "Ge", "Ge", "Ge", "Ni", "Ni", "Ni", "Ni", "Ni", "Ni", "Ge", "Ge", "Ge", "Ge", "Ge", "Ge", "Ni", "Ni", "Ni", "Ni", "Ni", "Ni", "Ge", "Ge", "Ge", "Ge", "Ge", "Ge", "Ni", "Ni", "Ni"], "cartesian_positions_angstrom": [[2.5, 5.484, -13.536], [2.498, 2.08, -13.529], [2.573, 8.789, -13.071], [1.178, 3.782, -12.501], [1.124, 0.555, -12.373], [1.1, 6.984, -12.377], [3.946, 5.259, -11.796], [3.94, 2.293, -11.779], [1.246, 8.807, -10.77], [3.828, 8.806, -10.754], [2.532, 3.779, -10.375], [2.506, 1.079, -10.357], [2.508, 6.473, -10.36], [0.02, 3.78, -10.344], [0.006, 0.988, -10.254], [0.005, 6.557, -10.257], [1.277, 3.781, -8.907], [3.767, 3.777, -8.9], [3.726, 1.234, -8.872], [1.306, 1.238, -8.871], [3.727, 6.322, -8.869], [1.307, 6.319, -8.873], [1.691, 8.814, -8.81], [3.301, 8.811, -8.777], [3.764, 5.038, -8.043], [1.276, 2.519, -8.051], [1.272, 5.041, -8.05], [3.768, 2.516, -8.044], [1.3, 10.07, -8.01], [1.306, 7.557, -8.007], [3.711, 7.557, -8.001], [3.71, -0.001, -8.003], [0.001, 5.043, -7.136], [5.027, 7.579, -7.148], [-0.01, 10.042, -7.15], [0.005, 2.507, -7.139], [2.518, 2.526, -7.112], [2.511, 5.032, -7.111], [2.506, 0.04, -7.048], [2.51, 7.52, -7.044], [0.003, 3.772, -6.247], [2.518, 3.778, -6.229], [-0.002, 6.303, -6.246], [5.03, 8.813, -6.236], [0.001, 1.247, -6.249], [2.514, 1.28, -6.198], [2.511, 6.276, -6.196], [2.515, 8.817, -6.197], [3.782, 3.779, -5.344], [1.253, 3.776, -5.342], [1.251, 1.261, -5.334], [3.779, 6.289, -5.337], [1.252, 8.81, -5.333], [3.781, 1.266, -5.339], [3.778, 8.813, -5.329], [1.247, 6.29, -5.333], [3.783, 5.036, -4.447], [3.783, 2.519, -4.449], [1.254, 5.034, -4.446], [1.253, 2.517, -4.447], [3.78, 0.005, -4.448], [1.257, -0.003, -4.445], [3.78, 7.552, -4.448], [1.254, 7.554, -4.445], [2.518, 7.553, -3.561], [2.518, 0.0, -3.561], [2.518, 2.518, -3.561], [2.518, 5.036, -3.561], [0.0, 7.553, -3.561], [0.0, 0.0, -3.561], [0.0, 2.518, -3.561], [5.036, 5.036, -3.561], [2.518, 8.812, -2.67], [2.518, 1.259, -2.67], [2.518, 3.777, -2.67], [2.518, 6.294, -2.67], [0.0, 8.812, -2.67], [0.0, 1.259, -2.67], [5.036, 3.777, -2.67], [5.036, 6.294, -2.67], [3.777, 6.294, -1.78], [3.777, 8.812, -1.78], [3.777, 1.259, -1.78], [3.777, 3.777, -1.78], [1.259, 6.294, -1.78], [1.259, 8.812, -1.78], [1.259, 1.259, -1.78], [1.259, 3.777, -1.78], [3.777, 7.553, -0.89], [3.777, 10.071, -0.89], [3.777, 2.518, -0.89], [3.777, 5.036, -0.89], [1.259, 7.553, -0.89], [1.259, 10.071, -0.89], [1.259, 2.518, -0.89], [1.259, 5.036, -0.89], [0.0, 5.036, 0.0], [0.0, 7.553, 0.0], [0.0, 0.0, 0.0], [0.0, 2.518, 0.0], [2.518, 5.036, 0.0], [2.518, 7.553, 0.0], [2.518, 0.0, 0.0], [2.518, 2.518, 0.0], [0.0, 6.294, 0.89], [0.0, 8.812, 0.89], [0.0, 1.259, 0.89], [5.036, 3.777, 0.89], [2.518, 6.294, 0.89], [2.518, 8.812, 0.89], [2.518, 1.259, 0.89], [2.518, 3.777, 0.89], [1.259, 3.777, 1.78], [1.259, 6.294, 1.78], [1.259, 8.812, 1.78], [1.259, 1.259, 1.78], [3.777, 3.777, 1.78], [3.777, 6.294, 1.78], [3.777, 8.812, 1.78], [3.777, 1.259, 1.78], [1.259, 5.036, 2.67], [1.259, 7.553, 2.67], [1.259, 0.0, 2.67], [1.259, 2.518, 2.67], [3.777, 5.036, 2.67], [3.777, 7.553, 2.67], [3.777, 0.0, 2.67], [3.777, 2.518, 2.67], [2.518, 2.518, 3.561], [2.518, 5.036, 3.561], [2.518, 7.553, 3.561], [2.518, 0.0, 3.561], [5.036, 2.518, 3.561], [5.036, 5.036, 3.561], [5.036, 7.553, 3.561], [0.0, 0.0, 3.561], [2.521, 8.811, 4.447], [2.52, 1.269, 4.454], [5.034, 1.265, 4.449], [5.031, 8.81, 4.442], [5.036, 6.286, 4.449], [5.041, 3.778, 4.459], [2.527, 6.291, 4.452], [2.522, 3.772, 4.457], [1.258, 8.802, 5.314], [1.259, 1.267, 5.315], [1.26, 6.286, 5.321], [1.265, 3.766, 5.358], [3.774, 8.802, 5.359], [3.783, 3.776, 5.363], [3.777, 1.252, 5.356], [3.779, 6.294, 5.366], [1.262, 0.025, 6.167], [1.26, 7.522, 6.177], [1.251, 2.511, 6.231], [1.255, 5.031, 6.234], [3.774, 2.511, 6.255], [3.781, 5.035, 6.262], [3.787, 10.04, 6.262], [3.776, 7.576, 6.274], [0.063, -0.0, 7.127], [2.473, -0.01, 7.12], [0.057, 7.552, 7.128], [2.466, 7.543, 7.131], [2.504, 5.033, 7.161], [5.045, 5.033, 7.165], [2.498, 2.516, 7.159], [0.004, 2.52, 7.165], [0.467, 8.808, 7.902], [2.084, 8.806, 7.926], [2.467, 1.229, 7.983], [2.464, 6.306, 7.995], [0.044, 1.236, 7.993], [0.047, 6.314, 7.995], [5.039, 3.779, 8.023], [2.492, 3.775, 8.02], [3.766, 6.567, 9.38], [3.765, 0.983, 9.377], [3.75, 3.77, 9.465], [1.266, 1.073, 9.48], [1.264, 6.476, 9.484], [1.239, 3.772, 9.499], [4.975, 8.809, 9.87], [2.517, 8.813, 9.89], [4.861, 2.287, 10.909], [4.869, 5.252, 10.897], [2.648, 6.998, 11.495], [2.666, 0.561, 11.496], [2.59, 3.768, 11.62], [1.195, 8.829, 12.191], [1.27, 2.066, 12.65], [1.274, 5.471, 12.647], [3.704, 8.808, 12.626], [3.757, 2.104, 13.052], [3.762, 5.449, 13.014], [0.124, 0.294, 13.726], [0.18, 3.776, 13.9], [0.121, 7.252, 13.702], [2.31, 8.82, 14.506], [2.218, 2.066, 14.835], [2.268, 5.458, 14.824], [3.718, 0.409, 15.594], [3.703, 3.721, 15.673], [3.696, 7.175, 15.582], [1.195, 0.259, 15.996], [1.184, 3.795, 16.116], [1.177, 7.259, 15.932], [4.732, 8.798, 16.969], [4.848, 2.029, 16.95], [4.768, 5.506, 16.866], [2.723, 0.412, 17.797], [2.68, 3.703, 17.897], [2.603, 7.183, 17.817], [1.222, 8.959, 18.774], [1.24, 1.944, 18.834], [1.232, 5.417, 18.644], [3.735, 8.799, 19.17], [3.756, 2.038, 19.184], [3.749, 5.486, 19.09], [0.1, 0.39, 20.266], [0.151, 3.751, 19.94], [0.198, 7.144, 19.928], [2.296, 8.918, 21.042], [2.294, 1.957, 21.066], [2.235, 5.434, 20.862], [3.748, 0.405, 22.152], [3.692, 3.761, 21.748], [3.696, 7.104, 21.709]]}, "structure_relaxed_in_r2scan": {"lattice_angstrom": [[5.035, 0.0, 0.0], [0.0, 10.071, 0.0], [-1.38, 1.628, 35.629]], "species": ["Ni", "Ni", "Ni", "Ge", "Ge", "Ge", "Ge", "Ge", "Ni", "Ge", "Ni", "Ni", "Ni", "Ni", "Ni", "Ni", "C", "C", "C", "C", "C", "C", "C", "C", "C", "C", "C", "C", "C", "C", "C", "C", "C", "C", "C", "C", "C", "C", "C", "C", "C", "C", "C", "C", "C", "C", "C", "C", "C", "C", "C", "C", "C", "C", "C", "C", "C", "C", "C", "C", "C", "C", "C", "C", "C", "C", "C", "C", "C", "C", "C", "C", "C", "C", "C", "C", "C", "C", "C", "C", "C", "C", "C", "C", "C", "C", "C", "C", "C", "C", "C", "C", "C", "C", "C", "C", "C", "C", "C", "C", "C", "C", "C", "C", "C", "C", "C", "C", "C", "C", "C", "C", "C", "C", "C", "C", "C", "C", "C", "C", "C", "C", "C", "C", "C", "C", "C", "C", "C", "C", "C", "C", "C", "C", "C", "C", "C", "C", "C", "C", "C", "C", "C", "C", "C", "C", "C", "C", "C", "C", "C", "C", "C", "C", "C", "C", "C", "C", "C", "C", "C", "C", "C", "C", "C", "C", "C", "C", "C", "C", "C", "C", "C", "C", "C", "C", "Ni", "Ni", "Ni", "Ni", "Ni", "Ni", "Ge", "Ni", "Ge", "Ge", "Ge", "Ge", "Ge", "Ni", "Ni", "Ni", "Ni", "Ni", "Ni", "Ge", "Ge", "Ge", "Ge", "Ge", "Ge", "Ni", "Ni", "Ni", "Ni", "Ni", "Ni", "Ge", "Ge", "Ge", "Ge", "Ge", "Ge", "Ni", "Ni", "Ni", "Ni", "Ni", "Ni", "Ge", "Ge", "Ge", "Ge", "Ge", "Ge", "Ni", "Ni", "Ni"], "cartesian_positions_angstrom": [[2.515, 5.493, -13.523], [2.512, 2.084, -13.507], [2.583, 8.788, -13.085], [1.192, 3.792, -12.494], [1.133, 0.554, -12.358], [1.103, 6.982, -12.366], [3.979, 5.278, -11.807], [3.967, 2.282, -11.77], [1.347, 8.803, -10.782], [3.91, 8.809, -10.758], [2.537, 3.78, -10.397], [2.504, 1.106, -10.372], [2.503, 6.432, -10.382], [0.032, 3.791, -10.368], [0.023, 0.971, -10.27], [0.022, 6.562, -10.271], [1.278, 3.776, -8.895], [3.778, 3.777, -8.894], [3.762, 1.232, -8.87], [1.279, 1.24, -8.862], [3.763, 6.319, -8.871], [1.277, 6.313, -8.863], [1.692, 8.811, -8.82], [3.314, 8.811, -8.802], [3.772, 5.04, -8.052], [1.27, 2.515, -8.049], [1.27, 5.038, -8.048], [3.774, 2.512, -8.054], [1.305, 10.071, -8.013], [1.305, 7.552, -8.013], [3.719, 7.552, -8.011], [3.719, -0.001, -8.01], [0.002, 5.034, -7.14], [5.034, 7.582, -7.152], [-0.003, 10.046, -7.154], [0.003, 2.515, -7.142], [2.521, 2.523, -7.124], [2.52, 5.028, -7.123], [2.513, 0.035, -7.056], [2.513, 7.518, -7.057], [0.001, 3.774, -6.247], [2.519, 3.775, -6.234], [-0.001, 6.297, -6.258], [5.034, 8.815, -6.247], [-0.001, 1.256, -6.254], [2.516, 1.279, -6.21], [2.516, 6.274, -6.212], [2.515, 8.812, -6.207], [3.78, 3.777, -5.343], [1.256, 3.778, -5.343], [1.252, 1.259, -5.339], [3.782, 6.293, -5.343], [1.254, 8.811, -5.34], [3.781, 1.259, -5.34], [3.779, 8.811, -5.34], [1.251, 6.294, -5.343], [3.782, 5.038, -4.453], [3.781, 2.516, -4.453], [1.254, 5.04, -4.453], [1.254, 2.517, -4.454], [3.78, -0.003, -4.45], [1.255, -0.003, -4.45], [3.78, 7.554, -4.45], [1.255, 7.554, -4.45], [2.518, 7.553, -3.561], [2.518, 0.0, -3.561], [2.518, 2.518, -3.561], [2.518, 5.036, -3.561], [0.0, 7.553, -3.561], [0.0, 0.0, -3.561], [0.0, 2.518, -3.561], [5.036, 5.036, -3.561], [2.518, 8.812, -2.67], [2.518, 1.259, -2.67], [2.518, 3.777, -2.67], [2.518, 6.294, -2.67], [0.0, 8.812, -2.67], [0.0, 1.259, -2.67], [5.036, 3.777, -2.67], [5.036, 6.294, -2.67], [3.777, 6.294, -1.78], [3.777, 8.812, -1.78], [3.777, 1.259, -1.78], [3.777, 3.777, -1.78], [1.259, 6.294, -1.78], [1.259, 8.812, -1.78], [1.259, 1.259, -1.78], [1.259, 3.777, -1.78], [3.777, 7.553, -0.89], [3.777, 10.071, -0.89], [3.777, 2.518, -0.89], [3.777, 5.036, -0.89], [1.259, 7.553, -0.89], [1.259, 10.071, -0.89], [1.259, 2.518, -0.89], [1.259, 5.036, -0.89], [0.0, 5.036, 0.0], [0.0, 7.553, 0.0], [0.0, 0.0, 0.0], [0.0, 2.518, 0.0], [2.518, 5.036, 0.0], [2.518, 7.553, 0.0], [2.518, 0.0, 0.0], [2.518, 2.518, 0.0], [0.0, 6.294, 0.89], [0.0, 8.812, 0.89], [0.0, 1.259, 0.89], [5.036, 3.777, 0.89], [2.518, 6.294, 0.89], [2.518, 8.812, 0.89], [2.518, 1.259, 0.89], [2.518, 3.777, 0.89], [1.259, 3.777, 1.78], [1.259, 6.294, 1.78], [1.259, 8.812, 1.78], [1.259, 1.259, 1.78], [3.777, 3.777, 1.78], [3.777, 6.294, 1.78], [3.777, 8.812, 1.78], [3.777, 1.259, 1.78], [1.259, 5.036, 2.67], [1.259, 7.553, 2.67], [1.259, 0.0, 2.67], [1.259, 2.518, 2.67], [3.777, 5.036, 2.67], [3.777, 7.553, 2.67], [3.777, 0.0, 2.67], [3.777, 2.518, 2.67], [2.518, 2.518, 3.561], [2.518, 5.036, 3.561], [2.518, 7.553, 3.561], [2.518, 0.0, 3.561], [5.036, 2.518, 3.561], [5.036, 5.036, 3.561], [5.036, 7.553, 3.561], [0.0, 0.0, 3.561], [2.519, 8.812, 4.445], [2.521, 1.262, 4.45], [5.032, 1.262, 4.449], [5.036, 8.812, 4.445], [5.031, 6.291, 4.449], [5.031, 3.776, 4.457], [2.522, 6.29, 4.45], [2.518, 3.777, 4.458], [1.261, 8.813, 5.315], [1.259, 1.277, 5.322], [1.259, 6.277, 5.321], [1.255, 3.777, 5.349], [3.778, 8.812, 5.347], [3.774, 3.776, 5.36], [3.777, 1.247, 5.361], [3.777, 6.306, 5.361], [1.262, 0.033, 6.168], [1.262, 7.521, 6.167], [1.254, 2.522, 6.234], [1.256, 5.033, 6.233], [3.774, 2.509, 6.244], [3.774, 5.044, 6.243], [3.778, 10.037, 6.263], [3.779, 7.587, 6.261], [0.057, 0.001, 7.121], [2.471, 0.002, 7.123], [0.056, 7.552, 7.12], [2.472, 7.552, 7.122], [2.508, 5.037, 7.155], [5.036, 5.039, 7.161], [2.507, 2.516, 7.155], [0.0, 2.514, 7.162], [0.46, 8.812, 7.911], [2.082, 8.812, 7.928], [2.498, 1.241, 7.972], [2.496, 6.311, 7.97], [0.011, 1.234, 7.98], [0.012, 6.319, 7.978], [5.031, 3.777, 8.003], [2.498, 3.777, 8.003], [3.751, 6.582, 9.378], [3.753, 0.991, 9.38], [3.743, 3.762, 9.477], [1.271, 1.122, 9.49], [1.271, 6.446, 9.48], [1.238, 3.773, 9.505], [4.9, 8.815, 9.867], [2.427, 8.822, 9.89], [4.831, 2.275, 10.916], [4.844, 5.271, 10.877], [2.642, 7.001, 11.466], [2.671, 0.572, 11.474], [2.582, 3.762, 11.602], [1.192, 8.837, 12.194], [1.26, 2.062, 12.633], [1.262, 5.472, 12.614], [3.698, 8.814, 12.628], [3.737, 2.097, 13.094], [3.745, 5.462, 13.015], [0.14, 0.3, 13.735], [0.18, 3.783, 13.878], [0.135, 7.249, 13.696], [2.295, 8.814, 14.516], [2.17, 2.061, 14.844], [2.235, 5.452, 14.808], [3.709, 0.421, 15.559], [3.696, 3.705, 15.631], [3.699, 7.146, 15.541], [1.184, 0.262, 16.036], [1.177, 3.8, 16.13], [1.173, 7.241, 15.944], [4.688, 8.788, 16.938], [4.814, 2.033, 16.947], [4.724, 5.485, 16.866], [2.744, 0.395, 17.8], [2.705, 3.698, 17.872], [2.618, 7.151, 17.792], [1.211, 8.923, 18.703], [1.222, 1.94, 18.795], [1.219, 5.385, 18.607], [3.722, 8.763, 19.18], [3.732, 2.039, 19.197], [3.735, 5.478, 19.107], [0.1, 0.37, 20.224], [0.162, 3.732, 19.928], [0.226, 7.123, 19.894], [2.256, 8.882, 21.004], [2.261, 1.934, 21.043], [2.215, 5.4, 20.859], [3.732, 0.369, 22.113], [3.686, 3.722, 21.721], [3.694, 7.085, 21.644]]}}, {"contact_face": "(010)", "contact_strains_percent": [6.0, -3.0], "area_angstrom2": 31.7, "formula": "C90Ge16Ni18", "electron_barrier_eV": 4.06, "hole_barrier_eV": 1.24, "interface_energy_J_per_m2": 4.0, "k_mesh": [6, 6, 1], "largest_force_eV_per_angstrom": 0.258, "relaxation_settled": true, "thickest_mixed_layer_angstrom": 0.0, "contact_atoms": 34, "contact_atoms_over_3.6_angstrom_from_the_semiconductors": 16, "structure_from_the_learned_potential": {"lattice_angstrom": [[2.518, 5.035, 0.0], [-5.035, 2.518, 0.0], [-0.031, -1.14, 30.353]], "species": ["Ge", "Ge", "Ni", "Ni", "Ge", "Ni", "Ni", "Ge", "Ni", "C", "C", "C", "C", "C", "C", "C", "C", "C", "C", "C", "C", "C", "C", "C", "C", "C", "C", "C", "C", "C", "C", "C", "C", "C", "C", "C", "C", "C", "C", "C", "C", "C", "C", "C", "C", "C", "C", "C", "C", "C", "C", "C", "C", "C", "C", "C", "C", "C", "C", "C", "C", "C", "C", "C", "C", "C", "C", "C", "C", "C", "C", "C", "C", "C", "C", "C", "C", "C", "C", "C", "C", "C", "C", "C", "C", "C", "C", "C", "C", "C", "C", "C", "C", "C", "C", "C", "C", "C", "C", "Ni", "Ni", "Ge", "Ni", "Ge", "Ni", "Ni", "Ge", "Ge", "Ni", "Ni", "Ge", "Ge", "Ge", "Ge", "Ni", "Ni", "Ni", "Ni", "Ge", "Ge", "Ge", "Ge", "Ni", "Ni"], "cartesian_positions_angstrom": [[-1.873, 6.801, -11.538], [0.416, 2.53, -11.393], [-0.246, 4.825, -11.366], [-2.163, 2.595, -11.347], [-1.265, 1.128, -9.553], [1.269, 3.736, -9.513], [-3.82, 3.764, -9.499], [-1.419, 3.921, -9.502], [-1.182, 6.348, -9.467], [1.256, 2.562, -8.022], [-3.779, 2.488, -8.003], [-1.253, 2.514, -8.007], [1.254, 4.901, -7.952], [-1.26, 5.166, -7.946], [-0.01, 2.522, -7.162], [-2.508, 2.519, -7.157], [-2.522, 7.543, -7.136], [-2.523, 5.061, -7.138], [-0.0, 5.027, -7.127], [-2.518, 3.786, -6.243], [0.007, 1.258, -6.241], [-0.012, 3.77, -6.213], [-2.506, 1.263, -6.226], [-2.525, 6.299, -6.211], [-3.773, 3.78, -5.349], [-1.254, 6.302, -5.336], [-1.251, 1.259, -5.346], [1.253, 3.774, -5.336], [-1.271, 3.777, -5.337], [-1.256, 5.034, -4.44], [-1.256, 2.524, -4.458], [-3.773, 2.524, -4.452], [-3.782, 5.032, -4.455], [1.255, 5.037, -4.451], [0.0, 5.036, -3.561], [-2.518, 2.518, -3.561], [-2.518, 5.036, -3.561], [0.0, 0.0, -3.561], [0.0, 2.518, -3.561], [0.0, 6.294, -2.67], [-2.518, 3.777, -2.67], [-2.518, 6.294, -2.67], [0.0, 1.259, -2.67], [0.0, 3.777, -2.67], [1.259, 3.777, -1.78], [-1.259, 1.259, -1.78], [-1.259, 3.777, -1.78], [-1.259, 6.294, -1.78], [-3.777, 3.777, -1.78], [1.259, 5.036, -0.89], [-1.259, 2.518, -0.89], [-1.259, 5.036, -0.89], [-3.777, 2.518, -0.89], [1.259, 2.518, -0.89], [-2.518, 5.036, 0.0], [0.0, 0.0, 0.0], [0.0, 2.518, 0.0], [0.0, 5.036, 0.0], [-2.518, 2.518, 0.0], [-2.518, 6.294, 0.89], [0.0, 1.259, 0.89], [0.0, 3.777, 0.89], [-2.518, 1.259, 0.89], [-2.518, 3.777, 0.89], [-1.259, 3.777, 1.78], [-1.259, 6.294, 1.78], [-3.777, 3.777, 1.78], [1.259, 3.777, 1.78], [-1.259, 1.259, 1.78], [-1.259, 5.036, 2.67], [-3.777, 2.518, 2.67], [1.259, 2.518, 2.67], [1.259, 5.036, 2.67], [-1.259, 2.518, 2.67], [0.0, 2.518, 3.561], [0.0, 5.036, 3.561], [-2.518, 2.518, 3.561], [-2.518, 5.036, 3.561], [0.0, 0.0, 3.561], [-2.524, 3.772, 4.446], [-0.001, 3.779, 4.439], [-0.004, 1.257, 4.449], [-2.51, 6.301, 4.45], [-0.008, 6.295, 4.455], [-1.261, 3.77, 5.314], [1.266, 3.781, 5.328], [-3.792, 3.763, 5.325], [-1.258, 1.257, 5.35], [-1.26, 6.28, 5.349], [1.26, 2.517, 6.236], [-1.254, 5.001, 6.241], [-1.261, 2.537, 6.251], [1.263, 5.026, 6.275], [-3.788, 2.513, 6.257], [0.005, 2.652, 7.056], [-2.513, 4.889, 7.046], [2.514, 5.042, 7.101], [-2.526, 2.549, 7.11], [-0.001, 4.979, 7.125], [-2.595, 3.72, 8.575], [-2.474, 1.264, 8.602], [-2.358, 6.143, 8.595], [-0.012, 3.808, 8.622], [0.01, 1.384, 8.65], [-4.124, 2.432, 10.446], [-3.52, 5.242, 10.468], [0.853, 5.018, 10.494], [-1.894, 3.264, 10.641], [-0.294, 3.683, 12.25], [-2.22, 1.497, 12.214], [0.289, 1.417, 12.179], [-1.887, 5.68, 12.157], [-1.963, 3.3, 13.903], [0.976, 4.983, 13.893], [-4.113, 2.391, 13.891], [-3.484, 5.234, 13.887], [-0.315, 3.692, 15.567], [-2.202, 1.499, 15.565], [0.26, 1.426, 15.562], [-1.838, 5.626, 15.553], [-1.912, 3.246, 17.298], [0.948, 4.99, 17.276], [-4.094, 2.394, 17.239], [-3.504, 5.243, 17.207]]}, "structure_relaxed_in_r2scan": {"lattice_angstrom": [[2.518, 5.035, 0.0], [-5.035, 2.518, 0.0], [-0.056, -1.26, 30.316]], "species": ["Ge", "Ge", "Ni", "Ni", "Ge", "Ni", "Ni", "Ge", "Ni", "C", "C", "C", "C", "C", "C", "C", "C", "C", "C", "C", "C", "C", "C", "C", "C", "C", "C", "C", "C", "C", "C", "C", "C", "C", "C", "C", "C", "C", "C", "C", "C", "C", "C", "C", "C", "C", "C", "C", "C", "C", "C", "C", "C", "C", "C", "C", "C", "C", "C", "C", "C", "C", "C", "C", "C", "C", "C", "C", "C", "C", "C", "C", "C", "C", "C", "C", "C", "C", "C", "C", "C", "C", "C", "C", "C", "C", "C", "C", "C", "C", "C", "C", "C", "C", "C", "C", "C", "C", "C", "Ni", "Ni", "Ge", "Ni", "Ge", "Ni", "Ni", "Ge", "Ge", "Ni", "Ni", "Ge", "Ge", "Ge", "Ge", "Ni", "Ni", "Ni", "Ni", "Ge", "Ge", "Ge", "Ge", "Ni", "Ni"], "cartesian_positions_angstrom": [[-1.851, 6.919, -11.484], [0.402, 2.589, -11.403], [-0.236, 4.885, -11.351], [-2.124, 2.643, -11.39], [-1.223, 1.108, -9.609], [1.23, 3.738, -9.484], [-3.832, 3.758, -9.54], [-1.463, 3.928, -9.51], [-1.155, 6.347, -9.424], [1.266, 2.519, -8.023], [-3.778, 2.527, -8.001], [-1.25, 2.513, -7.993], [1.25, 4.953, -7.953], [-1.258, 5.136, -7.939], [0.007, 2.517, -7.16], [-2.515, 2.523, -7.152], [-2.52, 7.557, -7.144], [-2.52, 5.048, -7.137], [-0.002, 5.034, -7.128], [-2.512, 3.783, -6.231], [0.0, 1.262, -6.233], [-0.005, 3.775, -6.22], [-2.51, 1.267, -6.219], [-2.523, 6.301, -6.225], [-3.775, 3.778, -5.349], [-1.262, 6.297, -5.344], [-1.253, 1.264, -5.342], [1.26, 3.779, -5.34], [-1.262, 3.778, -5.341], [-1.257, 5.039, -4.45], [-1.258, 2.521, -4.45], [-3.776, 2.52, -4.453], [-3.778, 5.036, -4.452], [1.257, 5.039, -4.451], [0.0, 5.036, -3.561], [-2.518, 2.518, -3.561], [-2.518, 5.036, -3.561], [0.0, 0.0, -3.561], [0.0, 2.518, -3.561], [0.0, 6.294, -2.67], [-2.518, 3.777, -2.67], [-2.518, 6.294, -2.67], [0.0, 1.259, -2.67], [0.0, 3.777, -2.67], [1.259, 3.777, -1.78], [-1.259, 1.259, -1.78], [-1.259, 3.777, -1.78], [-1.259, 6.294, -1.78], [-3.777, 3.777, -1.78], [1.259, 5.036, -0.89], [-1.259, 2.518, -0.89], [-1.259, 5.036, -0.89], [-3.777, 2.518, -0.89], [1.259, 2.518, -0.89], [-2.518, 5.036, 0.0], [0.0, 0.0, 0.0], [0.0, 2.518, 0.0], [0.0, 5.036, 0.0], [-2.518, 2.518, 0.0], [-2.518, 6.294, 0.89], [0.0, 1.259, 0.89], [0.0, 3.777, 0.89], [-2.518, 1.259, 0.89], [-2.518, 3.777, 0.89], [-1.259, 3.777, 1.78], [-1.259, 6.294, 1.78], [-3.777, 3.777, 1.78], [1.259, 3.777, 1.78], [-1.259, 1.259, 1.78], [-1.259, 5.036, 2.67], [-3.777, 2.518, 2.67], [1.259, 2.518, 2.67], [1.259, 5.036, 2.67], [-1.259, 2.518, 2.67], [0.0, 2.518, 3.561], [0.0, 5.036, 3.561], [-2.518, 2.518, 3.561], [-2.518, 5.036, 3.561], [0.0, 0.0, 3.561], [-2.512, 3.776, 4.45], [0.0, 3.777, 4.45], [0.002, 1.257, 4.454], [-2.512, 6.297, 4.45], [0.005, 6.295, 4.459], [-1.253, 3.773, 5.334], [1.267, 3.785, 5.331], [-3.777, 3.766, 5.334], [-1.252, 1.263, 5.348], [-1.26, 6.288, 5.34], [1.266, 2.523, 6.234], [-1.25, 5.023, 6.247], [-1.247, 2.522, 6.258], [1.26, 5.041, 6.274], [-3.77, 2.509, 6.264], [0.019, 2.604, 7.064], [-2.514, 4.936, 7.045], [2.518, 5.044, 7.103], [-2.509, 2.512, 7.11], [-0.002, 5.036, 7.131], [-2.617, 3.727, 8.533], [-2.456, 1.281, 8.647], [-2.307, 6.145, 8.618], [0.032, 3.818, 8.595], [-0.03, 1.412, 8.717], [-4.16, 2.399, 10.496], [-3.532, 5.193, 10.461], [0.864, 4.971, 10.511], [-1.915, 3.16, 10.592], [-0.321, 3.642, 12.211], [-2.238, 1.439, 12.233], [0.272, 1.378, 12.185], [-1.885, 5.598, 12.151], [-1.974, 3.251, 13.883], [0.972, 4.904, 13.885], [-4.128, 2.341, 13.891], [-3.49, 5.165, 13.866], [-0.333, 3.654, 15.557], [-2.214, 1.442, 15.535], [0.239, 1.397, 15.539], [-1.85, 5.567, 15.541], [-1.938, 3.222, 17.274], [0.94, 4.921, 17.24], [-4.103, 2.344, 17.19], [-3.503, 5.176, 17.215]]}}], "notes_on_the_results": {"notes": ["the search could add or remove atoms at the chemical potentials given, as if from a reservoir, and the interface energy includes what that gained; had the two crystals been their only source, with pure elements left over, the same cells would give 4.19 J/m², or less if those elements reacted in turn"]}, "run_times": ["structure search with the learned potential PET-MAD, 2 runs (124 to 228 atoms): 646 to 1,072 s each on 16 vCPUs (Intel Xeon).", "r²SCAN relaxation in our DFT code, 2 runs (124 to 228 atoms): 154 to 1,406 s each on 16 vCPUs (AMD EPYC, Intel Xeon).", "r²SCAN single point in our DFT code (228 atoms): 3,477 s on 16 vCPUs (Intel Xeon).", "r²SCAN single point in our DFT code (124 atoms): 118 s on 16 vCPUs (AMD EPYC)."]}